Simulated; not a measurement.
{"formula": "P2N6H10S", "space_group": "P2_1/c", "property": "band gap", "method": {"name": "HSE06, without phonons or spin–orbit coupling, but for the values that name the coupling", "program": "dft", "known_error": "In our tests on crystals of molecules or rare-gas atoms, HSE06's gap was 2 to 4.6 eV narrower than our G₀W₀'s and 3.8 narrower than one measured band gap, though 0.3 above one edge of absorption."}, "structure": {"cell": {"a": 9.954, "b": 7.555, "c": 9.862, "beta": 107.38}, "sites": [["P", "4e", 0.1345, 0.0851, 0.2152], ["P", "4e", 0.3074, 0.6985, 0.6583], ["N", "4e", 0.0125, 0.5631, 0.2424], ["N", "4e", 0.0803, 0.2203, 0.0761], ["N", "4e", 0.1689, 0.6159, 0.6813], ["N", "4e", 0.2995, 0.5895, 0.1267], ["N", "4e", 0.339, 0.6026, 0.523], ["N", "4e", 0.4389, 0.6881, 0.8076], ["H", "4e", -0.0053, 0.1758, -0.0031], ["H", "4e", 0.0186, 0.0389, 0.6769], ["H", "4e", 0.0581, 0.6766, 0.2208], ["H", "4e", 0.1569, 0.242, 0.5329], ["H", "4e", 0.2691, 0.542, 0.0261], ["H", "4e", 0.263, 0.5242, 0.4601], ["H", "4e", 0.2971, 0.4998, 0.2027], ["H", "4e", 0.3993, 0.6631, 0.4693], ["H", "4e", 0.4516, 0.5649, 0.8517], ["H", "4e", 0.4687, 0.2347, 0.7032], ["S", "4e", 0.2975, 0.2078, 0.3538]], "relaxed_in": "r²SCAN+rVV10", "starting_structure": "a calculated one from the Materials Project"}, "values": {"band_gap_eV": 5.65, "gap_type": "direct", "valence_top_at": "Γ", "conduction_bottom_at": "Γ", "least_direct_gap_eV": 5.65, "band_gap_with_spin_orbit_eV": 5.65}, "ground_state": {"method": "r²SCAN+rVV10", "program": "dft", "energy_above_hull_meV_per_atom": 0, "band_gap_eV": 4.75, "magnetic_order": "none"}, "notes_on_the_results": {"notes": ["Spin–orbit coupling doesn't change the gap in r²SCAN on this structure, and so is taken not to change HSE06's."]}, "run_times": {"this_property": ["HSE06 single point with band energies (76 atoms, 8 k-points, bands at 4 k-points): 16 s on 32 vCPUs (AMD EPYC).", "r²SCAN single point, 2 runs (76 atoms): 9 s (18 k-points) and 29 s (60 k-points) on 16 vCPUs (Intel Xeon).", "r²SCAN single point with band energies, 2 runs (76 atoms, 18 k-points): 8 s (bands at 5 k-points) and 42 s (bands at 68 k-points) on 16 vCPUs.", "r²SCAN+SOC single point with band energies (76 atoms, 18 k-points, with a search for the band edges over many further k-points): 24 s on 16 vCPUs (AMD EPYC).", "Together these used 38 vCPU-minutes.", "Of these, the runs added for a study of the band edges with spin–orbit coupling (methods run: r²SCAN, r²SCAN+SOC) used 30 vCPU-minutes.", "A calculation may also rest on runs that weren't added for it."]}}